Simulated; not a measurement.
{"formula": "V5Si4", "space_group": "P4_12_12", "property": "magnetic ground state among collinear orders", "method": {"name": "r²SCAN", "program": "dft", "known_error": "On metals of V to Ni other than oxides and halides in our tests, it told rightly whether a magnet has a net moment or is an antiferromagnet in 82 of 96, made strong magnets' net moments 14% too large on average, and gave moments to 13 of 22 that have no magnetic order. Its competing phases and elements may have used any of our builds. Put on one zero, their energies agreed within 0.13 meV per atom in nine of ten, but about one magnetic run in fifty ended in another state."}, "notes": ["The moments are spins alone, and a site's is that within a sphere whose radius is about 0.4 of its atom's shortest bond.", "A label such as V2 counts that element's sites, in the structure's order.", "The polarisation is averaged over about 0.1 eV.", "Moments that are too large can reverse the polarisation's sign, as they do in iron.", "In our tests r²SCAN made most magnetic metals' net moments too large, a few by over half. A weak moment can be several times too large, and even a large one may not be real."], "caution": "Some of these results are doubtful; see the notes after them.", "structure": {"cell": {"a": 6.383, "c": 11.659}, "sites": [["V", "4a", 0.1654, 0.1654, 0], ["V", "8b", 0.0102, 0.8474, 0.1223], ["V", "8b", 0.0109, 0.3355, 0.2217], ["Si", "8b", 0.0383, 0.3058, 0.8143], ["Si", "8b", 0.137, 0.7928, 0.9188]], "relaxed_in": "r²SCAN", "starting_structure": "a calculated one from the Open Quantum Materials Database"}, "values": {"magnetic_order": "ferromagnetic", "kind_of_order_is_decided_in_this_method": true, "net_moment_μB_per_formula_unit": 1.91, "magnetisation_T": 0.19, "site_moments_μB": {"V2": -0.04, "V3": 0.94}, "spin_polarisation_at_fermi_level_percent": 28, "list_of_orders": [{"order": "parallel spins", "energy_meV_per_magnetic_atom": 0}, {"order": "spins opposed in none of the V3–V3 pairs at 3.20 Å, half at 3.27 Å and all at 4.77 Å", "energy_meV_per_magnetic_atom": 9.4}, {"order": "spins opposed in none of the V3–V3 pairs at 3.20 Å, 1/4 at 3.27 Å and none at 4.77 Å", "energy_meV_per_magnetic_atom": 10.2}, {"order": "spins opposed in all of the V3–V3 pairs at 3.20 Å, none at 3.27 Å and all at 4.77 Å", "energy_meV_per_magnetic_atom": 15.2}]}, "ground_state": {"method": "r²SCAN", "program": "dft", "energy_above_hull_meV_per_atom": 77}, "notes_on_the_results": {"notes": ["By their coarse meshes of k-points, the list's energies can be several meV off.", "This is the lowest state found from 16 collinear starts. The list's distances and energies, per magnetic atom, are from rougher runs with fewer k-points, on the structure relaxed from parallel spins. With the two compared states relaxed and with the full k-points, the best other state lies 8.1 meV per magnetic atom higher. The list leaves out further states, from +22 up. The atoms that count as magnetic here are 2/5 of the V."]}}